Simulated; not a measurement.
{"formula": "Eu2RhSbO7", "space_group": "Imma", "property": "relaxed structure and formation energy", "method": {"name": "r²SCAN", "program": "dft", "known_error": "On oxides and halides in our tests, it missed measured formation enthalpies by 0.07 eV per atom and volumes by 1% on average. Its competing phases and elements may have used any of our builds. Put on one zero, their energies agreed within 0.13 meV per atom in nine of ten, but about one magnetic run in fifty ended in another state."}, "notes": ["A learned potential took the relaxation's first steps, and DFT finished it. No distortion of lower symmetry was looked for, except any that an order of spins or orbitals brings, so the crystal may be unstable against one.", "The values with spin–orbit coupling rest on a further run, with no atom moved and the spins started along c. All the others leave it out.", "The hull is built from a list of measured and predicted phases of these elements, in the same method. Most of those were relaxed by a learned potential and then loosely by DFT, which in a few left the potential's cell as it was.", "In our tests the cohesive energies of 22 transition metals missed by 0.4 eV per atom on average, and a compound carries its elements' errors in proportion.", "A label such as Eu1 counts that element's sites, in the structure's order.", "Our list of phases has no other structure of this formula, so none was compared.", "r²SCAN can make the volume of a compound of divalent Eu 5% too small. It also binds trivalent Eu too weakly, by about 0.6 eV for each Eu atom beyond its usual error, in our test against measurement.", "r²SCAN can choose the wrong magnetic order in a metal."], "caution": "Some of these results are doubtful; see the notes after them.", "values": {"formation_energy_eV_per_atom": -2.27, "energy_above_hull_meV_per_atom": 0, "cohesive_energy_eV_per_atom": 5.2, "band_gap_eV": 0.0, "states_at_fermi_level_per_eV_per_atom": 0.6, "unenhanced_sommerfeld_coefficient_mJ_per_K2_per_mol_of_atoms": 1.41, "density_g_per_cm3": 7.61, "volume_Å3_per_atom": 12.7, "magnetic_order": "ferromagnetic", "kind_of_order_is_decided_in_this_method": true, "net_moment_μB_per_formula_unit": 12.0, "formation_energy_with_spin_orbit_eV_per_atom": -2.278, "band_gap_with_spin_orbit_eV": 0.0, "states_at_fermi_level_with_spin_orbit_per_eV_per_atom": 0.61, "dimensions_of_bonding": 3, "is_polar": false, "nearest_neighbours_Å": {"Sb–O": 1.98, "Rh–O": 2.01, "Eu–O": 2.23}, "neighbours": {"Eu1 and Eu2": "8 O (2 at 2.23 to 2.26 and 6 at 2.54 to 2.57 Å, the nearest two 180° apart)", "Rh": "6 O (2 at 2.01 and 4 at 2.05 Å) [RhO₆ octahedron, angles 82 to 98°]", "Sb": "6 O (4 at 1.98 and 2 at 2.01 Å) [SbO₆ octahedron, angles 84 to 96°]", "O1": "4 Eu (2 at 2.23 and 2 at 2.26 Å)", "O2": "2 Sb at 2.01 Å (135° apart) and 2 Eu at 2.57 Å", "O3": "2 Rh at 2.01 Å (129° apart) and 2 Eu at 2.54 Å", "O4": "1 Sb at 1.98 Å, 1 Rh at 2.05 Å (Sb–O–Rh 131°) and 2 Eu at 2.54 Å"}, "shortest_distances_of_other_pairs_Å": {"Eu–Eu": 3.64, "Eu–Sb": 3.64, "Rh–Rh": 3.64, "Eu–Rh": 3.67, "Rh–Sb": 3.67, "Sb–Sb": 3.71}, "lowest_mixture_of_other_formulas": [{"formula": "Eu5Sb3O14", "space_group": "R-3m", "share_of_atoms": 0.667, "formation_energy_eV_per_atom": -2.626, "structure_is_by_analogy": true}, {"formula": "RhO2", "space_group": "P4_2/mnm", "share_of_atoms": 0.182, "formation_energy_eV_per_atom": -0.956, "structure_is_from": "the Materials Project"}, {"formula": "EuRhO3", "space_group": "Pnma", "share_of_atoms": 0.151, "formation_energy_eV_per_atom": -2.094, "structure_is_from": "the Materials Project"}], "energy_above_that_mixture_meV_per_atom": -28}, "structure": {"cell": {"a": 7.277, "b": 7.416, "c": 10.355}, "sites": [["Eu", "4a", 0, 0, 0], ["Eu", "4c", 0.25, 0.25, 0.25], ["Rh", "4d", 0.25, 0.25, 0.75], ["Sb", "4b", 0, 0, 0.5], ["O", "4e", 0, 0.25, 0.125], ["O", "4e", 0, 0.25, 0.4255], ["O", "4e", 0, 0.25, 0.833], ["O", "16j", 0.2023, 0.0405, 0.6248]], "relaxed_in": "r²SCAN", "before_relaxation": {"source": "a guess, made by putting other elements into another crystal's structure, and relaxing or resizing it with learned potentials", "space_group": "Imma", "cell": {"a": 7.278, "b": 7.405, "c": 10.351}, "sites": [["Eu", "4a", 0, 0, 0], ["Eu", "4c", 0.25, 0.25, 0.25], ["Rh", "4d", 0.25, 0.25, 0.75], ["Sb", "4b", 0, 0, 0.5], ["O", "4e", 0, 0.25, 0.126], ["O", "4e", 0, 0.25, 0.4258], ["O", "4e", 0, 0.25, 0.8351], ["O", "16j", 0.2018, 0.0402, 0.625]]}}, "notes_on_the_results": {"notes": ["The states at the Fermi level are averaged over about 0.1 eV. Its bands overlap so little that this average may be what gives it most of them, so they and the Sommerfeld coefficient are only rough.", "Through its 8 O, Eu1 shares edges with 6 Eu, 4 Rh and 2 Sb. Through its 8 O, Eu2 shares edges with 6 Eu, 2 Rh and 4 Sb. Through its 6 O, Rh shares edges with 6 Eu, and corners with 2 Rh (Rh–O–Rh 129°) and 4 Sb. Through its 6 O, Sb shares edges with 6 Eu, and corners with 4 Rh and 2 Sb (Sb–O–Sb 135°).", "The formation energy is relative to distorted bcc Eu (antiferromagnetic in r²SCAN), fcc Rh, rhombohedral Sb and O₂ molecules.", "The relaxed crystal is itself among the listed phases, one built by analogy with a form of Eu₂FeSbO₇.", "Its Eu has a moment of about 6 μB, which marks it as trivalent, or nearly so. The real trivalent ion has no moment in its ground state, since its orbital moment, which is left out here, cancels its spin. r²SCAN also puts its one empty majority-spin 4f level at or just above the Fermi level, which closes any real gap or makes it far too narrow.", "It has no gap, as the valence and conduction bands overlap, by at least 0.08 eV. r²SCAN puts europium's filled 4f states too high, which often closes a gap, and then makes its magnetic order unreliable. In that functional the crystal's electrons nearly fill whole bands, so the real one may well be a semiconductor."]}, "run_times": {"relaxation_and_ground_state": ["The learned potential PET-OMat, first guess at the structure, which DFT may not use (22 atoms): 7 s on 4 vCPUs (AMD EPYC).", "r²SCAN single point, 7 runs (22 atoms, spin-polarised): from 36 s (72 k-points, light settings) to 42 s (4×4×4 k-mesh, light settings) on 4 vCPUs (Intel Xeon), summing to 4.6 min.", "r²SCAN single point, 21 runs (spin-polarised): from 14 s (22 atoms, 4×4×4 k-mesh, light settings) to 3.3 min (44 atoms, 192 k-points) on 16 vCPUs, summing to 13 min.", "r²SCAN relaxation (22 atoms, 5×5×5 k-mesh, spin-polarised, 5 steps): 21 s on 16 vCPUs (AMD EPYC).", "r²SCAN single point with band energies, 3 runs (22 atoms, 384 k-points, spin-polarised): from 59 s (bands at 33 k-points) to 1.9 min (bands at 153 k-points) on 16 vCPUs (Intel Xeon), summing to 4.4 min.", "r²SCAN single point with density of states (22 atoms, 4×4×4 k-mesh, 8×8×8 k-mesh for the density of states, spin-polarised): 24 s on 16 vCPUs (AMD EPYC).", "r²SCAN+SOC single point with density of states (22 atoms, 4×4×4 k-mesh, 8×8×8 k-mesh for the density of states): 93 s on 16 vCPUs (Intel Xeon).", "Together these used 5.6 vCPU-hours."]}}